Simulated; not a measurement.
{"series": "F at the O vacancy of amorphous InGaZnO₄ in a stack of amorphous SiO₂ on amorphous InGaZnO₄ (model 2), by its depth at interface 2, amorphous InGaZnO₄ over amorphous SiO₂", "what_changes": "its depth, and with it the local bonds and strain, which differ from site to site", "about": "These values are gathered from the members' own records, and the series may have further members that aren't given here. A pair of members is compared in the methods that have both. The methods disagree on it if two put it in opposite orders, each by more than any stated margin, and it's otherwise too close to tell if one is within that margin. Signs are counted likewise. A percentage is null where the mean size is within the margin. Agreement between methods doesn't show that they're right.", "quantities": [{"quantity": "the binding energy against the free atoms or radicals, in eV, with the Fermi level at mid-gap in amorphous InGaZnO₄", "methods_and_checks": ["Plane-wave PAW DFT, with waves that fade out about a cutoff of 510 eV and end at 561, the one k-point (¼, ¼, ¼) and 0.01 eV of Gaussian smearing. The meta-GGA r²SCAN and the screened hybrid HSE06 each relaxed all the atoms, at a fixed lattice. The learned potential PET-MAD proposed the forms. Each defect is in its lowest held charge, and a group such as OH is whole unless a note says otherwise. A layer's band edges are calculated apart, in the same functional on a k-mesh, and lined up by the potential at its inner atoms. They are the bulk material's, and lack a thin layer's confinement, though a monolayer's are those of the lone sheet. A crystal's have r²SCAN's shift from spin–orbit coupling, which nothing else has, and a glass's lie in the tails of its bands. Against 10 measured activation energies of H₂'s reaction with dangling bonds and of the H's loss, with zero-point terms, HSE06 was 0.35 eV off on average (16% of their size). That missed our marks, but beat predicting no change between like cases. The others' mean misses were: HISS 0.36 eV (17%), r²SCAN 0.39 eV (18%). At the Si and Ge of a channel, its barriers counted from H₂ in the gas were on average 0.33 eV too low (21%), and its energies to free an H atom 0.48 eV too high (18%). Some of the measured barriers count from H₂ dissolved in the oxide, which could move that first error by 0.1 eV (6%) either way. Those are all in Si, SiGe, SiC or SiO₂, and no other material's, passivant's or step's energy was checked. r²SCAN's anharmonic X–H stretches were on average 2.6% from 12 measured ones, some of them on free surfaces. That failed our check, as it did no better between like cases than predicting no change. Against 10 measured levels of dangling bonds at Si and SiC under SiO₂, HSE06 was 0.58 eV off on average (28% of the gap). That failed our check, as it did no better between like cases than predicting no change. On Si its +1/0 levels were on average 0.31 eV too low (28%), and its 0/−1 levels 0.13 eV too high (12%). On SiC those of a C adatom over a second-layer C, which may not be the measured centre, were 2.01 eV too high (62%). Against 46 measured levels of main-group defects in bulk crystals, placed in the middle of such stacks' channels, HSE06 gave a value for 43, and was 0.13 eV off on average (7% of the gap). That missed our marks, but beat predicting no change between like cases. Against 24 measured levels of transition metals placed likewise, HSE06 was 0.18 eV off on average (13% of the gap). That passed our check. Against 9 measured levels in insulators, which are less surely assigned, HSE06 gave a value for 7, and was 0.54 eV off on average (8% of the insulator's calculated gap), mostly too low. That missed our marks, but beat predicting no change between like cases. Against 36 measured valence offsets at insulators, HSE06 was 0.73 eV off on average (36% of their size), mostly too low. That missed our marks, but beat predicting no change between like cases. HSE06's isotropic hyperfine couplings were a median of 22% from 9 measured ones. That missed our marks, but beat predicting no change between like cases. For amorphous SiO₂ on amorphous InGaZnO₄ (model 2), the HSE06 barrier for holes from amorphous InGaZnO₄ into amorphous SiO₂, as a mean over its interfaces, is 0.48 eV (30%) under one laboratory's measurement."], "members": [{"member": "at a depth of 1.3 Å (O227, which was bonded to two In and one Zn)", "note": "At mid-gap HSE06 has the charge +2 when bare, and +1 with the passivant.", "HSE06": 3.87, "HISS": 4.0, "r²SCAN": 4.57}, {"member": "at a depth of 2.1 Å (O68, which was bonded to two In, one Ga and one Zn)", "note": "At mid-gap HSE06 has the charge +2 when bare, and +1 with the passivant. Bare: In HSE06's charge +2 the atoms that have moved or rebonded reach nearly or right across the cell, so that form may need its own periodic images. ", "HSE06": 3.17, "HISS": 3.28, "r²SCAN": 3.85}, {"member": "at a depth of 3.4 Å (O70, which was bonded to one Ga, one In and one Zn)", "note": "At mid-gap HSE06 has the charge +2 when bare, and +1 with the passivant. Bare: In HSE06's charge +2 the stack has rebonded well beyond the defect, and an atom over 5 Å away has moved by over 1 Å. Its energy and levels include that rearrangement.", "HSE06": 4.63, "HISS": 4.74, "r²SCAN": 5.23}, {"member": "at a depth of 6.4 Å (O65, which was bonded to two Ga, one In and one Zn)", "note": "At mid-gap HSE06 has the charge +2 when bare, and +1 with the passivant. Bare: In HSE06's charge +2 the stack has rebonded well beyond the defect, and an atom over 5 Å away has moved by over 1 Å. Its energy and levels include that rearrangement.", "HSE06": 3.12, "HISS": 3.17, "r²SCAN": 3.86}], "agreement": {"margin": 0.05, "all methods": {"on_each_member's_sign": {"agree": 4, "disagree": 0}, "on_each_pair's_order": {"agree": 5, "disagree": 0, "too_close_to_tell": 1}}, "HISS against HSE06": {"on_each_member's_sign": {"agree": 4, "disagree": 0}, "on_each_pair's_order": {"agree": 5, "disagree": 0, "too_close_to_tell": 1}, "mean_difference": 0.1, "mean_absolute_difference_as_percent_of_the_mean_size": 2.7, "mean_absolute_difference_in_changes_between_members_as_percent_of_their_mean_size": 4.6}, "r²SCAN against HSE06": {"on_each_member's_sign": {"agree": 4, "disagree": 0}, "on_each_pair's_order": {"agree": 5, "disagree": 0, "too_close_to_tell": 1}, "mean_difference": 0.68, "mean_absolute_difference_as_percent_of_the_mean_size": 18.4, "mean_absolute_difference_in_changes_between_members_as_percent_of_their_mean_size": 8.4}}}, {"quantity": "the energy that passivation takes up, in eV, with atoms exchanged with their elements and the Fermi level at mid-gap in amorphous InGaZnO₄", "methods_and_checks": ["Plane-wave PAW DFT, with waves that fade out about a cutoff of 510 eV and end at 561, the one k-point (¼, ¼, ¼) and 0.01 eV of Gaussian smearing. The meta-GGA r²SCAN and the screened hybrid HSE06 each relaxed all the atoms, at a fixed lattice. The learned potential PET-MAD proposed the forms. Each defect is in its lowest held charge, and a group such as OH is whole unless a note says otherwise. A layer's band edges are calculated apart, in the same functional on a k-mesh, and lined up by the potential at its inner atoms. They are the bulk material's, and lack a thin layer's confinement, though a monolayer's are those of the lone sheet. A crystal's have r²SCAN's shift from spin–orbit coupling, which nothing else has, and a glass's lie in the tails of its bands. Against 10 measured activation energies of H₂'s reaction with dangling bonds and of the H's loss, with zero-point terms, HSE06 was 0.35 eV off on average (16% of their size). That missed our marks, but beat predicting no change between like cases. The others' mean misses were: HISS 0.36 eV (17%), r²SCAN 0.39 eV (18%). At the Si and Ge of a channel, its barriers counted from H₂ in the gas were on average 0.33 eV too low (21%), and its energies to free an H atom 0.48 eV too high (18%). Some of the measured barriers count from H₂ dissolved in the oxide, which could move that first error by 0.1 eV (6%) either way. Those are all in Si, SiGe, SiC or SiO₂, and no other material's, passivant's or step's energy was checked. r²SCAN's anharmonic X–H stretches were on average 2.6% from 12 measured ones, some of them on free surfaces. That failed our check, as it did no better between like cases than predicting no change. Against 10 measured levels of dangling bonds at Si and SiC under SiO₂, HSE06 was 0.58 eV off on average (28% of the gap). That failed our check, as it did no better between like cases than predicting no change. On Si its +1/0 levels were on average 0.31 eV too low (28%), and its 0/−1 levels 0.13 eV too high (12%). On SiC those of a C adatom over a second-layer C, which may not be the measured centre, were 2.01 eV too high (62%). Against 46 measured levels of main-group defects in bulk crystals, placed in the middle of such stacks' channels, HSE06 gave a value for 43, and was 0.13 eV off on average (7% of the gap). That missed our marks, but beat predicting no change between like cases. Against 24 measured levels of transition metals placed likewise, HSE06 was 0.18 eV off on average (13% of the gap). That passed our check. Against 9 measured levels in insulators, which are less surely assigned, HSE06 gave a value for 7, and was 0.54 eV off on average (8% of the insulator's calculated gap), mostly too low. That missed our marks, but beat predicting no change between like cases. Against 36 measured valence offsets at insulators, HSE06 was 0.73 eV off on average (36% of their size), mostly too low. That missed our marks, but beat predicting no change between like cases. HSE06's isotropic hyperfine couplings were a median of 22% from 9 measured ones. That missed our marks, but beat predicting no change between like cases. For amorphous SiO₂ on amorphous InGaZnO₄ (model 2), the HSE06 barrier for holes from amorphous InGaZnO₄ into amorphous SiO₂, as a mean over its interfaces, is 0.48 eV (30%) under one laboratory's measurement."], "members": [{"member": "at a depth of 1.3 Å (O227, which was bonded to two In and one Zn)", "note": "At mid-gap HSE06 has the charge +2 when bare, and +1 with the passivant.", "HSE06": -3.1, "HISS": -3.35, "r²SCAN": -3.71}, {"member": "at a depth of 2.1 Å (O68, which was bonded to two In, one Ga and one Zn)", "note": "At mid-gap HSE06 has the charge +2 when bare, and +1 with the passivant. Bare: In HSE06's charge +2 the atoms that have moved or rebonded reach nearly or right across the cell, so that form may need its own periodic images. ", "HSE06": -2.39, "HISS": -2.63, "r²SCAN": -3.0}, {"member": "at a depth of 3.4 Å (O70, which was bonded to one Ga, one In and one Zn)", "note": "At mid-gap HSE06 has the charge +2 when bare, and +1 with the passivant. Bare: In HSE06's charge +2 the stack has rebonded well beyond the defect, and an atom over 5 Å away has moved by over 1 Å. Its energy and levels include that rearrangement.", "HSE06": -3.86, "HISS": -4.1, "r²SCAN": -4.38}, {"member": "at a depth of 6.4 Å (O65, which was bonded to two Ga, one In and one Zn)", "note": "At mid-gap HSE06 has the charge +2 when bare, and +1 with the passivant. Bare: In HSE06's charge +2 the stack has rebonded well beyond the defect, and an atom over 5 Å away has moved by over 1 Å. Its energy and levels include that rearrangement.", "HSE06": -2.34, "HISS": -2.52, "r²SCAN": -3.01}], "agreement": {"margin": 0.05, "all methods": {"on_each_member's_sign": {"agree": 4, "disagree": 0}, "on_each_pair's_order": {"agree": 5, "disagree": 0, "too_close_to_tell": 1}}, "HISS against HSE06": {"on_each_member's_sign": {"agree": 4, "disagree": 0}, "on_each_pair's_order": {"agree": 5, "disagree": 0, "too_close_to_tell": 1}, "mean_difference": -0.227, "mean_absolute_difference_as_percent_of_the_mean_size": 7.8, "mean_absolute_difference_in_changes_between_members_as_percent_of_their_mean_size": 4.0}, "r²SCAN against HSE06": {"on_each_member's_sign": {"agree": 4, "disagree": 0}, "on_each_pair's_order": {"agree": 5, "disagree": 0, "too_close_to_tell": 1}, "mean_difference": -0.602, "mean_absolute_difference_as_percent_of_the_mean_size": 20.6, "mean_absolute_difference_in_changes_between_members_as_percent_of_their_mean_size": 8.5}}}]}